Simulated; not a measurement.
{"subject": "ZnSe with P on 1.56% of the Se sites (3.4×10²⁰ cm⁻³)", "series": ["Dopants on 1.56% of the Se sites of ZnSe (3.4×10²⁰ cm⁻³)", "P on Se in ZnSe"], "host": {"name": "ZnSe", "space_group": "F-43m", "conventional_vectors_ang": {"a": [5.667, 0.0, 0.0], "b": [0.0, 5.667, 0.0], "c": [0.0, 0.0, 5.667]}, "about": "Its lattice was relaxed beforehand in our DFT code, with r²SCAN.", "conduction_edge_at": "Γ", "valence_edge_at": "Γ"}, "cell": {"about": "One neutral dopant in a periodic cell with the undoped lattice, so the dopants form an ordered array, all of them substitutional, with no pairs, clusters or compensating defects. It doesn't show whether so much can be dissolved, or how much of it would be active in a real sample. In particular, one neutral dopant can't form a negative DX centre by taking another's electron.", "formula": "Zn64Se63P", "nearest_dopants_apart_ang": 16.0, "vectors_ang": [[0.0, 11.333, 11.333], [11.333, 0.0, 11.333], [11.333, 11.333, 0.0]]}, "structure": {"method": "r²SCAN in VASP 6.6.1 (our patched build), on a k-mesh of 3×3×3, through Γ, with our own optimiser. PBEsol first relaxed 6 starts with no symmetry in a cell of 64 atoms: the dopant on its site, with its neighbours moved out or in, with a bond broken in either of two ways, and shaken. r²SCAN then relaxed the lowest few there, each with the symmetry that it nearly had, and the best once more with no symmetry and a bond stretched. The lowest, and up to three others that might be lower at this concentration, were then relaxed in this cell. A form with less symmetry is taken only if it's lower by about 0.03 eV. In r²SCAN, a dopant whose valence differs from the replaced atom's began with a moment, and unless one is given lost it, or was lower without it. A hybrid's own relaxation, which wasn't run, might trap a carrier that this leaves free.", "site": "Se site, beside 4 Zn", "point_group": "-43m", "keeps_the_site's_symmetry": true, "dopant's_move_ang": 0.0, "bonds_ang": ["Zn 2.304", "Zn 2.304", "Zn 2.304", "Zn 2.304"], "the_replaced_atom's_bonds_ang": ["Zn 2.454", "Zn 2.454", "Zn 2.454", "Zn 2.454"], "atoms_near_the_dopant_ang": ["P 0.000 0.000 0.000", "Zn 1.330 1.330 -1.330", "Zn -1.330 -1.330 -1.330", "Zn 1.330 -1.330 1.330", "Zn -1.330 1.330 1.330", "Se 2.826 2.826 -0.012", "Se -2.826 -2.826 -0.011", "Se 2.826 -0.012 2.826", "Se 0.011 -2.826 2.826", "Se -2.826 -0.012 -2.826", "Se 0.011 2.826 -2.826", "Se -0.012 2.826 2.826", "Se -2.826 0.012 2.826", "Se -2.826 2.826 0.011", "Se -0.012 -2.826 -2.826", "Se 2.826 0.012 -2.826", "Se 2.826 -2.826 0.011"]}, "lattice_strain": {"method": "r²SCAN in VASP 6.6.1 (our patched build): the doped cell's stress, less the undoped cell's and corrected for the plane waves' cutoff and the forces left on its atoms, over the host's stiffness. This is the strain that would free the cell, to first order, averaged over the dopant's orientations. It includes the free carriers' own effect. The bands below are at the undoped lattice, and the gap's further change is the undoped host's under this strain, in r²SCAN.", "known_error": "Against measured lattices, for 17 dopants in Si, Ge, diamond, GaAs, GaSb and two oxides, the median error in the strain over the dopants' density was 0.25 Å³, or 9%, with every sign right, which passed our check. In those oxides, Nb's in SrTiO₃ was 1% too large, and Sn's in In₂O₃ 37% too small. It has no layered host.", "mean_linear_strain_percent": -0.07, "linear_strain_over_the_dopants'_density_ang3": -2.04, "gap's_further_change_eV": 0.009}, "bands": {"method": "Each method is a self-consistent run in VASP 6.6.1 (our patched build) on the structure above, with a Gaussian smearing of 0.08 eV and no spin–orbit coupling. Our own script unfolds its orbitals by projecting them on the host's Bloch states. A doped cell's band edge is where most of the weight of the host's edge state has gone, so the dopant's own states may lie in the gap beyond it. Where the dopant splits degenerate states, an edge or valley is the mean of those that fold onto one k-point of the cell. Changes are from the same cell with no dopant, and an edge's own shift is against the mean potential at the cores of the host's atoms beyond the dopant's neighbours. A share on an atom is that of the weight within all the atoms' spheres. Carriers count as free where over half of their orbital (or 35%, if that gives a whole number of them) lies on the host's few states nearest the edge, or nearly all on its nearest dozen, and the edge itself holds some. Two filled orbitals that share one such state evenly count as one. The plane waves reach 430 eV, with the PAW files P_GW, Se_GW and Zn_GW. The undoped host's Fermi surface for that many carriers comes from fine k-meshes of its primitive cell, in the same method, at 0 K, and gives the rigid bands' values. The unfolded band's shift and slope at 4 pairs of k-points then give the values with the dopant, and those with the same carriers in a uniform background in its place. Those points lie away from the array's Bragg planes, on HSE06's surface for the nearest of 0.5, 1, 2 or 3 carriers in the cell. An ordered array also slows an orbital just by mixing in the host's states that it folds nearby, as a random alloy wouldn't. So the slope is divided by that which the same mixture of up to 14 of the nearest would have in the rigid bands. The Fermi level and the edges keep the array's repulsion between those states, except among nearly level ones, whose mean is taken. The optical mass is ne²/ε₀ωp², with ωp unscreened, so a measured plasma edge lies lower by about √ε∞. It has no enhancement by phonons. None of these functionals has the carriers' dynamical screening, which narrows a real doped crystal's gap, and only the hybrid has part of their exchange. The absorption edge is the lowest vertical transition that the carriers don't block, whether or not it's allowed, with no excitons or band tails. The band that holds no carriers is taken to shift as its edge does.", "known_error": "The masses missed our check against measured plasma energies: for 10 pairs of host and dopant, HSE06's median error was 32%, and the meta-GGAs' 19 to 34%. In HSE06, Mo in In₂O₃ got no mass, and counts as a miss. P in Ge was within 1%, Sn in In₂O₃ about 10% too light, C in GaAs 45% too heavy, and Nb in SrTiO₃ 65% too light. Two labs' masses for Al in ZnO themselves differ by a factor of 1.8. The rise of the absorption edge, or of the Fermi level over the valence edge, missed our check: for 10 donors in oxides and GaN, HSE06's was always above the measured one, by a median of 0.24 eV, or 82%, and the meta-GGAs' by 0.23 to 0.29 eV. It had the right order in 39 of the 41 pairs of one lab's samples that differ by over 0.05 eV. The gap's narrowing by carriers missed our check: for Si in β-Ga₂O₃ and Zn in GaAs, HSE06 gave only about 12% of that inferred from measurements, and the meta-GGAs about 5%. In our tests on F in ZnO and Al in Si, a cutoff of 620 eV with finer grids moved the meta-GGAs' change of gap, Fermi level and mass by at most 1%. For Al in 54 atoms of Si, a finer k-mesh moved HSE06's by 3%, 1% and under 1%. The array's shape matters. For 147 dopants in two shapes of cell, scaled to one concentration, r²SCAN's change of gap differed by a median of 0.012 eV (28% of it), and for one in ten by over 0.04 eV, or more than its own size. Between two shapes of cell, for 120 donors and acceptors in r²SCAN, the dopant's effect on the Fermi level differed by a median of 0.006 eV (2% of its depth), and for one in ten by over 0.04 eV (9%). Its effect on the mass differed by under 4% of the mass for nine in ten. ", "r²SCAN, a meta-GGA": {"k_mesh": "3×3×3, through Γ", "spin": "It was started with a moment, and lost it.", "outcome": "Each dopant gives 1 free hole to the host's valence band, or 3.4×10²⁰ cm⁻³.", "undoped_gap_eV": 1.85, "gap_change_eV": -0.053, "conduction_edge": {"shift_eV": 0.04, "weight_kept_percent": 99, "on_the_dopant_percent": 0.7}, "valence_edge": {"shift_eV": 0.093, "weight_kept_percent": 83, "on_the_dopant_percent": 8.1, "split_between": [{"shift_eV": -0.238, "weight_percent": 16}, {"shift_eV": 0.093, "weight_percent": 83}]}, "free_holes": {"with_the_dopant": {"fermi_level_below_the_valence_edge_eV": 0.081, "fermi_level_below_the_conduction_edge_eV": 1.877, "absorption_edge's_rise_eV": 0.105, "optical_mass_in_electron_masses": 0.771, "unscreened_plasma_energy_eV": 0.784}, "undoped_in_a_uniform_background": {"gap_change_eV": 0.009, "fermi_level_below_the_valence_edge_eV": 0.091, "absorption_edge's_rise_eV": 0.178, "optical_mass_in_electron_masses": 0.67, "unscreened_plasma_energy_eV": 0.841}, "undoped_with_rigid_bands": {"fermi_level_below_the_valence_edge_eV": 0.091, "absorption_edge's_rise_eV": 0.168, "optical_mass_in_electron_masses": 0.668, "unscreened_plasma_energy_eV": 0.842, "states_at_the_fermi_level_per_eV_cm3": 5.7e+21}, "rigid_bands'_change_with_spin_orbit_coupling": {"fermi_level's_depth_eV": 0.066, "optical_mass_percent": 16}}, "band_at_the_fermi_surface": {"slope_over_the_undoped_band's": 0.87, "at_each_pair_of_k_points": [0.89, 0.87, 0.86, 0.86], "with_only_the_seven_nearest_put_down_to_the_array": 0.83, "with_the_array's_own_slowing": 0.75, "weight_kept_percent": 74, "on_the_dopant_percent": 9.6, "mostly_in_its_shell": "p", "on_the_replaced_atom_when_undoped_percent": 1.2}}, "TASK, a meta-GGA made for band gaps": {"k_mesh": "3×3×3, through Γ", "spin": "It was started with a moment, and lost it.", "outcome": "Each dopant gives 1 free hole to the host's valence band, or 3.4×10²⁰ cm⁻³.", "undoped_gap_eV": 2.81, "gap_change_eV": -0.066, "conduction_edge": {"shift_eV": 0.035, "weight_kept_percent": 99, "on_the_dopant_percent": 0.6}, "valence_edge": {"shift_eV": 0.101, "weight_kept_percent": 81, "on_the_dopant_percent": 8.8, "split_between": [{"shift_eV": -0.24, "weight_percent": 18}, {"shift_eV": 0.101, "weight_percent": 81}]}, "free_holes": {"with_the_dopant": {"fermi_level_below_the_valence_edge_eV": 0.079, "fermi_level_below_the_conduction_edge_eV": 2.824, "absorption_edge's_rise_eV": 0.088, "optical_mass_in_electron_masses": 0.793, "unscreened_plasma_energy_eV": 0.773}, "undoped_in_a_uniform_background": {"gap_change_eV": 0.012, "fermi_level_below_the_valence_edge_eV": 0.092, "absorption_edge's_rise_eV": 0.178, "optical_mass_in_electron_masses": 0.671, "unscreened_plasma_energy_eV": 0.84}, "undoped_with_rigid_bands": {"fermi_level_below_the_valence_edge_eV": 0.092, "absorption_edge's_rise_eV": 0.166, "optical_mass_in_electron_masses": 0.669, "unscreened_plasma_energy_eV": 0.841, "states_at_the_fermi_level_per_eV_cm3": 5.7e+21}}, "band_at_the_fermi_surface": {"slope_over_the_undoped_band's": 0.84, "at_each_pair_of_k_points": [0.86, 0.84, 0.84, 0.84], "with_only_the_seven_nearest_put_down_to_the_array": 0.81, "with_the_array's_own_slowing": 0.71, "weight_kept_percent": 71, "on_the_dopant_percent": 10.0, "mostly_in_its_shell": "p", "on_the_replaced_atom_when_undoped_percent": 1.2}}, "LAK, a meta-GGA made for gaps and bonding": {"k_mesh": "3×3×3, through Γ", "spin": "It was started with a moment, and lost it.", "outcome": "Each dopant gives 1 free hole to the host's valence band, or 3.4×10²⁰ cm⁻³.", "undoped_gap_eV": 2.322, "gap_change_eV": -0.06, "conduction_edge": {"shift_eV": 0.039, "weight_kept_percent": 99, "on_the_dopant_percent": 0.6}, "valence_edge": {"shift_eV": 0.099, "weight_kept_percent": 81, "on_the_dopant_percent": 8.8, "split_between": [{"shift_eV": -0.226, "weight_percent": 18}, {"shift_eV": 0.099, "weight_percent": 81}]}, "free_holes": {"with_the_dopant": {"fermi_level_below_the_valence_edge_eV": 0.077, "fermi_level_below_the_conduction_edge_eV": 2.34, "absorption_edge's_rise_eV": 0.092, "optical_mass_in_electron_masses": 0.817, "unscreened_plasma_energy_eV": 0.761}, "undoped_in_a_uniform_background": {"gap_change_eV": 0.006, "fermi_level_below_the_valence_edge_eV": 0.089, "absorption_edge's_rise_eV": 0.171, "optical_mass_in_electron_masses": 0.693, "unscreened_plasma_energy_eV": 0.827}, "undoped_with_rigid_bands": {"fermi_level_below_the_valence_edge_eV": 0.089, "absorption_edge's_rise_eV": 0.165, "optical_mass_in_electron_masses": 0.691, "unscreened_plasma_energy_eV": 0.828, "states_at_the_fermi_level_per_eV_cm3": 5.8e+21}}, "band_at_the_fermi_surface": {"slope_over_the_undoped_band's": 0.85, "at_each_pair_of_k_points": [0.86, 0.84, 0.84, 0.84], "with_only_the_seven_nearest_put_down_to_the_array": 0.81, "with_the_array's_own_slowing": 0.72, "weight_kept_percent": 71, "on_the_dopant_percent": 10.0, "mostly_in_its_shell": "p", "on_the_replaced_atom_when_undoped_percent": 1.2}}, "no_result": {"HSE06": "It wasn't run in this cell."}, "agreement": "The methods agree on the number of free carriers. At the undoped lattice the gap narrows in r²SCAN, TASK and LAK. Against the rigid bands', the optical mass rises in r²SCAN, TASK and LAK."}, "run_times": ["PBEsol relaxation of a doped cell in VASP, 6 runs (64 atoms): 454 to 918 s each on 8 vCPUs (AMD EPYC).", "r²SCAN relaxation of a doped cell in VASP, 4 runs (64 to 128 atoms): 1,703 to 9,662 s each on 32 vCPUs (AMD EPYC, Intel Xeon).", "r²SCAN bands of the doped cell in VASP, 2 runs (128 atoms): 3,772 to 7,036 s each on 32 vCPUs (AMD EPYC, Intel Xeon).", "r²SCAN bands of the undoped cell in VASP (128 atoms): 2,644 s on 32 vCPUs (Intel Xeon).", "r²SCAN bands of the undoped cell with carriers in a uniform background in VASP (128 atoms): 3,876 s on 32 vCPUs (AMD EPYC).", "TASK bands of the doped cell in VASP (128 atoms): 13,824 s on 32 vCPUs (Intel Xeon).", "TASK bands of the undoped cell in VASP (128 atoms): 9,332 s on 32 vCPUs (AMD EPYC).", "TASK bands of the undoped cell with carriers in a uniform background in VASP (128 atoms): 6,078 s on 32 vCPUs (AMD EPYC).", "LAK bands of the doped cell in VASP (128 atoms): 5,195 s on 32 vCPUs (Intel Xeon).", "LAK bands of the undoped cell in VASP (128 atoms): 3,837 s on 32 vCPUs (Intel Xeon).", "LAK bands of the undoped cell with carriers in a uniform background in VASP (128 atoms): 3,460 s on 32 vCPUs (AMD EPYC).", "r²SCAN stress of the doped cell in VASP (128 atoms): 11,755 s on 32 vCPUs (AMD EPYC).", "r²SCAN stress of the undoped cell in VASP (128 atoms): 3,725 s on 32 vCPUs (AMD EPYC)."]}